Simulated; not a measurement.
{"what": "The passage of one Cu atom through monolayer 1H-WS₂ with a vacancy of one W and three of its S neighbours (cut from the upper face).", "series": ["Metals through monolayer 1H-WS₂ with a vacancy of one W and three of its S neighbours (cut from the upper face) (the metal changes)", "Cu through openings in monolayer 1H-WS₂ (the opening changes)"], "method": "Plane-wave PAW DFT in our DFT code, with a smooth cutoff about 450 eV, Gaussian smearing of 0.01 eV, a dipole correction and a search for lower electronic states at each minimum and top. Structures, and every value that names no other method, are from r²SCAN+rVV10 on Γ alone, at its own lattice constant. The values of HSE06+rVV10, rev-vdW-DF2, RPBE are single points at those structures, and not their own minima or saddles. HSE06's rVV10 has our DFT code's own fitted damping. RPBE has no dispersion. Each value under energies includes the change that r²SCAN+rVV10 gave on a Γ-centred 3×3 k-mesh. The periodic cell is neutral, with one guest, and the sheet free-standing, with no substrate, metal film or field. Energies are static, with no zero-point or thermal terms, and with collinear spin and no spin–orbit coupling.", "search": "The learned potential PET-MAD-S 1.6 proposed the structures: it dropped the atom on up to ten spots of each face (or of one, where they're alike) and put it at 16 random places in the sheet, all within 2.4 Å of the defect's middle. The minima and tops given here were then relaxed in r²SCAN+rVV10, with every atom free and the cell fixed, the tops by a climbing elastic band. The atom was also dropped into the widest channel in r²SCAN+rVV10 itself. The path is the lowest over all those hops, which may be joined through copies by symmetry. Hops that looked far lower than the highest weren't climbed. No path was tried on which the atom stays behind in place of one of the sheet's, so a lower route may exist.", "lab_check": "The barriers are unchecked, as we found no measured one for a metal's passage through a known opening. Against related measurements, mostly on supported sheets or bulk crystals, r²SCAN+rVV10 missed two of our marks. Taking a top under the free atom's energy plus 0.3 eV as passable, it gave 4 of 5 reported outcomes (3 of them inferred with DFT's help), but not the only one that was blocked, Au at bilayer silica. For K on graphene it gave a binding 46% (0.46 eV) stronger, and a height just over 7% lower, than those on graphite, against marks of 25% and 7%. It met our marks on 6 bond lengths in graphene's holes (1.2% off on average; 4 are EXAFS fits of N-doped carbon powders) and on adatoms' sites and magnetism (5 of 6 right, but not Co's site).", "known_errors": "The search can miss a lower path or minimum. A second one, with other random starts and twice the effort, moved 5 of 58 random cases' barriers by over 0.1 eV: one down by 0.4 eV (53%), and four up by 8 to 14%. Another learned potential led DFT to a barrier over 0.1 eV lower in 2 of 27 (by 4 to 5%), and to such a deeper minimum in 1 of 28 (by 7% of its binding). Cells about twice as large moved 10 barriers by 0.05 eV on average (1.5% of their mean, but 45% of the smallest), and their binding energies by up to 7%, though the cases that depend most on the k-mesh weren't among them. In 4 cases VASP, on the same structures, differed by up to 0.02 eV in the barrier (at most 8%) and up to 0.13 eV in the binding energy (29% of that one).", "definitions": "A minimum counts if the guest has pulled none of the sheet's atoms from its place and lies within 3.2 Å of the defect's axis, or else only where no other was found. A landing is the lowest such one that an atom dropped from that side relaxed into, which can lie within the sheet, or at which the proposed paths stopped at over 2.1 Å from the middle on that side, if the way from there has the same top. A barrier is the path's top over that landing, so it leaves out the energy to get away again afterwards. The binding energy is the free atom's and the empty sheet's, less that of the deepest minimum that counts, which needn't lie on the path. A height is over the sheet's middle plane, as that lies about the atom. The solid metal is fcc Cu.", "empty_sheet": {"cell": "W26S51", "unstrained_lattice_constant_A": 3.17, "faces_are_alike": false, "widest_straight_channel_radius_to_the_nuclei_A": 1.7, "cell_moment_muB": {"r²SCAN+rVV10": 0.0, "HSE06+rVV10": 0.0, "rev-vdW-DF2": 0.0, "RPBE": 0.0}, "highest_filled_and_lowest_empty_level_from_the_upper_vacuum_eV": {"r²SCAN+rVV10": [-5.67, -4.69], "HSE06+rVV10": [-5.92, -4.55]}, "about": "This is the lowest form that was found from starts near the plain cut. One whose atoms have hopped to other sites could be lower.", "largest_move_as_the_opening_relaxed_A": 2.45, "rebuilt": "Its lowest form that was found, which is used here, has moved one S from a height of -1.6 to 0.8 Å."}, "free_atom_moment_muB": {"r²SCAN+rVV10": 1.0, "HSE06+rVV10": 1.0, "rev-vdW-DF2": 1.0, "RPBE": 1.0}, "outcome": "In r²SCAN+rVV10 the opening holds the atom 2.6 eV more tightly than the perfect sheet does, so getting away costs more than passing.", "energies": {"barrier_from_above_eV": {"r²SCAN+rVV10": 0.07, "HSE06+rVV10": 0.1, "rev-vdW-DF2": 0.03, "RPBE": 0.01}, "barrier_from_below_eV": {"r²SCAN+rVV10": 0.0, "HSE06+rVV10": 0.0, "rev-vdW-DF2": 0.0, "RPBE": 0.0}, "binding_energy_eV": {"r²SCAN+rVV10": 4.1, "HSE06+rVV10": 3.58, "rev-vdW-DF2": 3.55, "RPBE": 2.98}, "top_over_the_free_atom_eV": {"r²SCAN+rVV10": -4.03, "HSE06+rVV10": -3.49, "rev-vdW-DF2": -3.52, "RPBE": -2.97}, "deepest_minimum_over_the_solid_metal_eV": {"r²SCAN+rVV10": 0.03}, "top_over_the_solid_metal_eV": {"r²SCAN+rVV10": 0.1}, "deepest_minimum_over_an_adatom_on_the_perfect_sheet_eV": {"r²SCAN+rVV10": -2.65, "HSE06+rVV10": -2.62, "rev-vdW-DF2": -2.44, "RPBE": -2.44}, "top_over_an_adatom_on_the_perfect_sheet_eV": {"r²SCAN+rVV10": -2.58, "HSE06+rVV10": -2.53, "rev-vdW-DF2": -2.41, "RPBE": -2.43}}, "agreement": {"barrier_from_above": "The 4 functionals span 0.09 eV, and agree on the sign.", "binding_energy": "The 4 functionals span 1.12 eV (27% of r²SCAN+rVV10's value), and agree on the sign.", "top_over_the_free_atom": "The 4 functionals span 1.06 eV (26% of r²SCAN+rVV10's value), and agree on the sign."}, "landing_from_above": {"height_A": -0.2, "nearest_neighbours_A": {"S": [2.17, 2.17, 2.28], "W": [2.72, 2.94, 2.96]}, "guest_hirshfeld_moment_muB": 0.03, "guest_bader_charge_e": 0.37, "largest_move_of_a_sheet_atom_A": 0.55, "cell_moment_muB": {"r²SCAN+rVV10": 1.0, "HSE06+rVV10": 1.0, "rev-vdW-DF2": 1.0, "RPBE": 1.0}, "highest_filled_and_lowest_empty_level_from_the_upper_vacuum_eV": {"r²SCAN+rVV10": [-5.65, -5.34], "HSE06+rVV10": [-5.91, -5.21]}}, "landing_from_below": {"height_A": -0.3, "nearest_neighbours_A": {"S": [2.18, 2.18, 2.27], "W": [2.9, 2.92, 3.13]}, "guest_hirshfeld_moment_muB": 0.05, "guest_bader_charge_e": 0.41, "largest_move_of_a_sheet_atom_A": 0.57, "cell_moment_muB": {"r²SCAN+rVV10": 1.0, "HSE06+rVV10": 1.0, "rev-vdW-DF2": 1.0, "RPBE": 1.0}, "highest_filled_and_lowest_empty_level_from_the_upper_vacuum_eV": {"r²SCAN+rVV10": [-5.64, -5.38], "HSE06+rVV10": [-5.91, -5.28]}}, "top_of_the_path": {"height_A": -0.3, "nearest_neighbours_A": {"S": [2.18, 2.18, 2.27], "W": [2.9, 2.92, 3.13]}, "guest_hirshfeld_moment_muB": 0.05, "guest_bader_charge_e": 0.41, "largest_move_of_a_sheet_atom_A": 0.57, "cell_moment_muB": {"r²SCAN+rVV10": 1.0, "HSE06+rVV10": 1.0, "rev-vdW-DF2": 1.0, "RPBE": 1.0}, "highest_filled_and_lowest_empty_level_from_the_upper_vacuum_eV": {"r²SCAN+rVV10": [-5.64, -5.38], "HSE06+rVV10": [-5.91, -5.28]}, "energy_of_bending_the_sheet_alone_eV": 0.86}, "path": {"about": "From above to below, in r²SCAN+rVV10, without the finer mesh. Energies count from the landing from above, and the images' include the smearing's entropy.", "steps": [{"minimum_eV": 0.0, "height_A": -0.2, "nearest_neighbours_A": {"S": [2.17, 2.17, 2.28], "W": [2.72, 2.94, 2.96]}}, {"hop": "climbed", "top_eV": "at one of its ends", "images_height_A": [-0.2, -0.22, -0.23, -0.26, -0.3], "images_eV": [0.0, 0.0, 0.02, 0.03, 0.03], "images_cell_moment_muB": [1.0, 1.0, 1.0, 1.0, 1.0]}, {"minimum_eV": 0.03, "height_A": -0.3, "nearest_neighbours_A": {"S": [2.18, 2.18, 2.27], "W": [2.9, 2.92, 3.13]}}], "crosses_this_far_from_the_axis_A": 0.5}, "structures": {"about": "Cartesian positions in Å, from r²SCAN+rVV10, of the guest and of 24 of the sheet's atoms about its way.", "cell": [[14.265, 8.236, 0.0], [-14.265, 8.236, 0.0], [0.0, 0.0, 17.0]], "empty": ["W 3.17 0.02 -0.01", "S 4.71 -0.87 1.56", "S 4.72 -0.92 -1.58", "S -2.96 1.71 1.44", "S -3.17 1.83 -1.69", "S 1.16 -0.67 0.84", "W -1.57 2.78 -0.19", "S 0.06 1.61 -1.25", "S -1.55 4.51 1.47", "W 1.62 2.80 -0.10", "S 3.09 1.85 1.53", "S 3.17 1.78 -1.62", "W -1.62 -2.80 -0.10", "S -0.05 -3.60 1.53", "S 0.05 -3.64 -1.62", "W 1.57 -2.75 -0.01", "S 3.10 -3.64 1.56", "S 3.16 -3.63 -1.58", "S -3.17 -3.63 1.51", "S -3.15 -3.70 -1.64", "S -4.68 -0.91 1.47", "S -4.79 -0.91 -1.67", "W -3.19 -0.04 -0.19", "S -1.36 -0.86 -1.25"], "landing_from_above": ["Cu -0.23 -0.40 -0.16", "W 3.14 0.02 0.02", "S 4.70 -0.86 1.58", "S 4.70 -0.91 -1.55", "S -3.01 1.70 1.45", "S -3.18 1.83 -1.68", "S 1.31 -0.76 1.34", "W -1.56 2.72 -0.15", "S 0.11 1.55 -1.27", "S -1.54 4.48 1.49", "W 1.64 2.79 -0.08", "S 3.11 1.86 1.55", "S 3.18 1.77 -1.60", "W -1.65 -2.72 -0.20", "S -0.09 -3.57 1.48", "S 0.07 -3.62 -1.62", "W 1.59 -2.71 0.00", "S 3.11 -3.64 1.57", "S 3.16 -3.60 -1.57", "S -3.15 -3.59 1.46", "S -3.19 -3.72 -1.68", "S -4.65 -0.93 1.45", "S -4.79 -0.91 -1.69", "W -3.16 -0.05 -0.20", "S -1.59 -0.97 -1.74"], "landing_from_below": ["Cu -0.05 -0.31 -0.25", "W 3.14 -0.04 0.04", "S 4.72 -0.88 1.59", "S 4.69 -0.95 -1.55", "S -2.95 1.69 1.42", "S -3.15 1.82 -1.68", "S 1.32 -0.77 1.37", "W -1.52 2.78 -0.18", "S 0.08 1.63 -1.43", "S -1.53 4.50 1.48", "W 1.57 2.81 -0.11", "S 3.05 1.86 1.52", "S 3.15 1.73 -1.58", "W -1.65 -2.72 -0.17", "S -0.09 -3.56 1.49", "S 0.08 -3.59 -1.60", "W 1.62 -2.69 0.03", "S 3.12 -3.65 1.59", "S 3.17 -3.59 -1.56", "S -3.16 -3.59 1.47", "S -3.17 -3.71 -1.67", "S -4.65 -0.94 1.46", "S -4.80 -0.92 -1.69", "W -3.17 -0.08 -0.21", "S -1.54 -0.95 -1.70"], "top_of_the_path": ["Cu -0.05 -0.31 -0.25", "W 3.14 -0.04 0.04", "S 4.72 -0.88 1.59", "S 4.69 -0.95 -1.55", "S -2.95 1.69 1.42", "S -3.15 1.82 -1.68", "S 1.32 -0.77 1.37", "W -1.52 2.78 -0.18", "S 0.08 1.63 -1.43", "S -1.53 4.50 1.48", "W 1.57 2.81 -0.11", "S 3.05 1.86 1.52", "S 3.15 1.73 -1.58", "W -1.65 -2.72 -0.17", "S -0.09 -3.56 1.49", "S 0.08 -3.59 -1.60", "W 1.62 -2.69 0.03", "S 3.12 -3.65 1.59", "S 3.17 -3.59 -1.56", "S -3.16 -3.59 1.47", "S -3.17 -3.71 -1.67", "S -4.65 -0.94 1.46", "S -4.80 -0.92 -1.69", "W -3.17 -0.08 -0.21", "S -1.54 -0.95 -1.70"]}, "run_times": ["relaxation with r²SCAN+rVV10 in our DFT code (3 atoms): 5 s on 8 vCPUs (AMD EPYC).", "starting structures, relaxed by the learned potential PET-MAD-S 1.6 (77 atoms): 60 s on 4 vCPUs (AMD EPYC).", "r²SCAN+rVV10 relaxations in our DFT code, with searches for lower electronic states, 32 runs (77 to 78 atoms): 67 to 341 s each on 16 vCPUs (AMD EPYC).", "a search for resting places and paths, by the learned potential PET-MAD-S 1.6 (78 atoms): 220 s on 8 vCPUs (AMD EPYC).", "r²SCAN+rVV10 climbing elastic band in our DFT code, with a search for lower electronic states at its top (78 atoms): 305 s on 16 vCPUs (AMD EPYC).", "single points in our DFT code, with searches for lower electronic states, by r²SCAN+rVV10, rev-vdW-DF2, RPBE, 4 runs (1 to 78 atoms): 31 to 410 s each on 16 vCPUs (AMD EPYC).", "HSE06+rVV10 single point in our DFT code, started from r²SCAN+rVV10's, with searches for lower electronic states, 4 runs (1 to 78 atoms): 22 to 48 s each on one H200.", "single points in our DFT code, with searches for lower electronic states, by r²SCAN+rVV10 (77 atoms): 117 s on 16 vCPUs (AMD EPYC).", "r²SCAN+rVV10 relaxation of the solid metal in our DFT code (1 atoms): 8 s on 8 vCPUs (AMD EPYC)."]}